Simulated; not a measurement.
{"formula": "ZrNbGe2Sb2", "space_group": "P4mm", "property": "relaxed structure and formation energy", "method": {"name": "r²SCAN", "program": "dft", "known_error": "On compounds other than oxides and halides in our tests, it missed measured formation enthalpies by 0.06 eV per atom and volumes by 1.6% on average. Its competing phases and elements may have used any of our builds. Put on one zero, their energies agreed within 0.13 meV per atom in nine of ten, but about one magnetic run in fifty ended in another state."}, "notes": ["A learned potential took the relaxation's first steps, and DFT finished it. No distortion of lower symmetry was looked for, except any that an order of spins or orbitals brings, so the crystal may be unstable against one.", "The values with spin–orbit coupling rest on a further run, with no atom moved. All the others leave it out.", "The hull is built from a list of measured and predicted phases of these elements, in the same method. Most of those were relaxed by a learned potential and then loosely by DFT, which in a few left the potential's cell as it was.", "In our tests the cohesive energies of 22 transition metals missed by 0.4 eV per atom on average, and a compound carries its elements' errors in proportion.", "The states at the Fermi level are averaged over about 0.1 eV.", "A label such as Sb1 counts that element's sites, in the structure's order.", "Our list of phases has no other structure of this formula, so none was compared."], "structure": {"cell": {"a": 3.773, "c": 8.486}, "sites": [["Zr", "1a", 0, 0, 0], ["Nb", "1b", 0.5, 0.5, 0.4945], ["Ge", "2c", 0.5, 0, 0.2548], ["Sb", "1a", 0, 0, 0.6306], ["Sb", "1b", 0.5, 0.5, 0.853]], "relaxed_in": "r²SCAN", "before_relaxation": {"source": "a calculated one from the Open Quantum Materials Database", "space_group": "P4mm", "cell": {"a": 3.794, "c": 8.512}, "sites": [["Zr", "1a", 0, 0, 0], ["Nb", "1b", 0.5, 0.5, 0.4948], ["Ge", "2c", 0.5, 0, 0.2543], ["Sb", "1a", 0, 0, 0.6311], ["Sb", "1b", 0.5, 0.5, 0.8543]]}}, "values": {"formation_energy_eV_per_atom": -0.509, "energy_above_hull_meV_per_atom": 4, "cohesive_energy_eV_per_atom": 4.67, "band_gap_eV": 0.0, "states_at_fermi_level_per_eV_per_atom": 0.28, "unenhanced_sommerfeld_coefficient_mJ_per_K2_per_mol_of_atoms": 0.66, "density_g_per_cm3": 7.88, "volume_Å3_per_atom": 20.13, "magnetic_order": "none", "formation_energy_with_spin_orbit_eV_per_atom": -0.51, "band_gap_with_spin_orbit_eV": 0.0, "states_at_fermi_level_with_spin_orbit_per_eV_per_atom": 0.28, "dimensions_of_bonding": 3, "is_polar": true, "nearest_neighbours_Å": {"Ge–Ge": 2.67, "Nb–Ge": 2.77, "Zr–Ge": 2.87, "Nb–Sb": 2.91, "Zr–Sb": 2.94}, "neighbours": {"Zr": "4 Ge at 2.87 Å and 5 Sb (4 at 2.94 and 1 at 3.14 Å)", "Nb": "4 Ge at 2.77 Å and 5 Sb (4 at 2.91 and 1 at 3.04 Å)", "Ge": "4 Ge at 2.67 Å, 2 Nb at 2.77 Å and 2 Zr at 2.87 Å", "Sb1": "4 Nb at 2.91 Å, 1 Zr at 3.14 Å and 4 Sb at 3.27 Å", "Sb2": "4 Zr at 2.94 Å, 1 Nb at 3.04 Å and 4 Sb at 3.27 Å"}, "shortest_distances_of_other_pairs_Å": {"Ge–Sb": 3.7, "Zr–Zr": 3.77, "Nb–Nb": 3.77}, "lowest_mixture_of_other_formulas": [{"formula": "Zr4Ge3Sb5", "space_group": "Pmm2", "share_of_atoms": 0.455, "formation_energy_eV_per_atom": -0.658, "structure_is_from": "our own calculations"}, {"formula": "NbGeSb", "space_group": "P4/nmm", "share_of_atoms": 0.432, "formation_energy_eV_per_atom": -0.371, "structure_is_from": "the Materials Project"}, {"formula": "Zr2Nb3Ge4", "space_group": "Pnma", "share_of_atoms": 0.068, "formation_energy_eV_per_atom": -0.776, "structure_is_from": "the Materials Project"}, {"formula": "Ge", "share_of_atoms": 0.045}], "energy_above_that_mixture_meV_per_atom": 4}, "notes_on_the_results": {"notes": ["The formation energy is relative to ω-Zr (lower in r²SCAN than its usual form), bcc Nb, diamond Ge and rhombohedral Sb.", "No lower state came from starting with parallel or opposed spins."]}, "run_times": {"relaxation_and_ground_state": ["The learned potential PET-MAD, first guess at the structure, which DFT may not use (6 atoms): 15 s on 4 vCPUs (AMD EPYC).", "r²SCAN single point, 12 runs: from 8 s (6 atoms, 300 k-points, light settings) to 41 s (12 atoms, 150 k-points, spin-polarised, light settings) on 4 vCPUs (AMD EPYC), summing to 3.8 min.", "r²SCAN relaxation (6 atoms, 294 k-points, 5 steps): 18 s on 4 vCPUs (AMD EPYC).", "r²SCAN single point with band energies (6 atoms, 384 k-points, bands at 178 k-points): 20 s on 4 vCPUs (AMD EPYC).", "r²SCAN single point with density of states (6 atoms, 144 k-points, 1,152-point k-mesh for the density of states): 18 s on 4 vCPUs (AMD EPYC).", "r²SCAN+SOC single point with density of states (6 atoms, 144 k-points, 1,152-point k-mesh for the density of states): 16 s on 16 vCPUs (AMD EPYC).", "Together these used 24 vCPU-minutes."]}}